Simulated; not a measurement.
{"formula": "Ti4AlBi2", "space_group": "I4/mcm", "property": "relaxed structure and formation energy", "method": {"name": "r²SCAN", "program": "dft", "known_error": "On compounds other than oxides and halides in our tests, it missed measured formation enthalpies by 0.06 eV per atom and volumes by 1.6% on average. Its competing phases and elements may have used any of our builds. Put on one zero, their energies agreed within 0.13 meV per atom in nine of ten, but about one magnetic run in fifty ended in another state."}, "notes": ["A learned potential took the relaxation's first steps, and DFT finished it. No distortion of lower symmetry was looked for, except any that an order of spins or orbitals brings, so the crystal may be unstable against one.", "The hull is built from a list of measured and predicted phases of these elements, in the same method. Most of those were relaxed by a learned potential and then loosely by DFT, which in a few left the potential's cell as it was.", "In our tests the cohesive energies of 22 transition metals missed by 0.4 eV per atom on average, and a compound carries its elements' errors in proportion.", "Without spin–orbit coupling, which lowers free atoms of Tl, Pb, Bi and Po, the cohesive energy is too high.", "The states at the Fermi level are averaged over about 0.1 eV.", "The formation energy is relative to ω-Ti (lower in r²SCAN than its usual form), fcc Al and rhombohedral Bi.", "Our list of phases has no other structure of this formula, so none was compared.", "r²SCAN can give a metal moments that are too large, or that the real one lacks, and can choose the wrong order."], "structure": {"cell": {"a": 10.641, "c": 5.044}, "sites": [["Ti", "16k", 0.0867, 0.2072, 0], ["Al", "4a", 0, 0, 0.25], ["Bi", "8h", 0.141, 0.641, 0]], "relaxed_in": "r²SCAN", "before_relaxation": {"source": "a calculated one, made by putting other elements into a structure from the Materials Project or the Crystallography Open Database and relaxing it with the learned potential PET-OMat", "space_group": "I4/mcm", "cell": {"a": 10.618, "c": 5.051}, "sites": [["Ti", "16k", 0.0883, 0.2057, 0], ["Al", "4a", 0, 0, 0.25], ["Bi", "8h", 0.1379, 0.6379, 0]]}}, "values": {"formation_energy_eV_per_atom": -0.329, "energy_above_hull_meV_per_atom": 0, "cohesive_energy_eV_per_atom": 4.17, "band_gap_eV": 0.0, "states_at_fermi_level_per_eV_per_atom": 0.52, "unenhanced_sommerfeld_coefficient_mJ_per_K2_per_mol_of_atoms": 1.22, "density_g_per_cm3": 7.4, "volume_Å3_per_atom": 20.4, "magnetic_order": "ferromagnetic", "kind_of_order_is_decided_in_this_method": true, "net_moment_μB_per_formula_unit": 3.85, "formation_energy_with_spin_orbit_eV_per_atom": -0.304, "band_gap_with_spin_orbit_eV": 0.0, "states_at_fermi_level_with_spin_orbit_per_eV_per_atom": 0.55, "dimensions_of_bonding": 3, "is_polar": false, "nearest_neighbours_Å": {"Al–Al": 2.52, "Ti–Al": 2.7, "Ti–Bi": 2.91}, "neighbours": {"Ti": "2 Al at 2.70 Å, 4 Bi (1 at 2.91, 1 at 2.98 and 2 at 3.05 Å) and 7 Ti at 3.10 to 3.38 Å", "Al": "2 Al at 2.52 Å and 8 Ti at 2.70 Å", "Bi": "8 Ti (2 at 2.91, 2 at 2.98 and 4 at 3.05 Å)"}, "shortest_distances_of_other_pairs_Å": {"Bi–Bi": 3.92}, "lowest_mixture_of_other_formulas": [{"formula": "Ti5Bi4", "space_group": "I4/m", "share_of_atoms": 0.429, "formation_energy_eV_per_atom": -0.259, "structure_is_from": "Alexandria"}, {"formula": "Ti5AlBi2", "space_group": "I4/mcm", "share_of_atoms": 0.381, "formation_energy_eV_per_atom": -0.309, "structure_is_from": "our own calculations"}, {"formula": "TiAl", "space_group": "P4/mmm", "share_of_atoms": 0.191, "formation_energy_eV_per_atom": -0.444, "structure_is_from": "the Materials Project"}], "energy_above_that_mixture_meV_per_atom": -15}, "notes_on_the_results": {"notes": ["The values with spin–orbit coupling rest on a further run, with no atom moved and the spins started along c. All the others leave it out. In our tests on four compounds of Pb, formation energies lay 0.12 eV per atom below measured enthalpies on average without the coupling, and 0.03 below with it. The coupling's change in the states at the Fermi level is only rough, above all near a band's edge, since its tetrahedra aren't corrected for the bands' curvature.", "The relaxed crystal is itself among the listed phases, one from OQMD."]}, "run_times": {"relaxation_and_ground_state": ["The learned potential PET-MAD, first guess at the structure, which DFT may not use (14 atoms): 26 s on 4 vCPUs (AMD EPYC).", "r²SCAN single point, 4 runs (14 atoms): from 13 s (45 k-points, spin-polarised) to 32 s (192 k-points, spin-polarised, light settings) on 4 vCPUs (AMD EPYC), summing to 86 s.", "r²SCAN single point, 11 runs (spin-polarised): from 10 s (14 atoms, 160 k-points, light settings) to 47 s (56 atoms, 48 k-points, light settings) on 16 vCPUs (AMD EPYC), summing to 3.6 min.", "r²SCAN relaxation, 2 runs (spin-polarised, 5 steps): 20 s (14 atoms, 160 k-points) and 29 s (28 atoms, 72 k-points) on 16 vCPUs (AMD EPYC).", "r²SCAN single point with band energies (14 atoms, 320 k-points, bands at 129 k-points, spin-polarised): 41 s on 16 vCPUs (AMD EPYC).", "r²SCAN single point with density of states (14 atoms, 81 k-points, 648-point k-mesh for the density of states, spin-polarised): 19 s on 16 vCPUs (AMD EPYC).", "r²SCAN+SOC single point with density of states (14 atoms, 81 k-points, 648-point k-mesh for the density of states): 53 s on 16 vCPUs (AMD EPYC).", "Together these used 1.8 vCPU-hours."]}}